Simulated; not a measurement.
{"material": "A free film of α (corundum, R-3c) Ga2O3 with (10-10) faces, 6 layers of cations thick, at its crystal's own lattice, bare", "series": ["A free film of α (corundum, R-3c) Ga2O3 with (10-10) faces, at its crystal's own lattice, bare. What changes is the thickness.", "A free film of a compound in the phase α (corundum, R-3c) with (10-10) faces, 6 layers of cations thick, at its crystal's own lattice, bare. What changes is the compound."], "method": "Plane-wave PAW DFT in VASP 6.6.1, with static nuclei and a 600 eV cutoff, on a neutral periodic film of Ga24O36 with 14 Å of vacuum and a dipole correction. It was cut from the crystal's r²SCAN+rVV10 structure (indexed on a cell of 4.991, 4.991 and 13.437 Å at 90.0°, 90.0° and 120.0°), with a face of 4.991 × 13.437 Å at 90.0°. Energies are on a 3×1 k-mesh that is shifted off Γ. Levels are on a 4×2 one with Γ, which can miss a band's edge, and so are HSE06's energies, as differences from r²SCAN+rVV10's. One-shot HSE06 is HSE06's energy and levels on r²SCAN+rVV10's orbitals, without self-consistency. There is no vibrational energy, substrate or electrode. The learned potential PET-MAD, with an electrostatic term of ours, relaxed 839 arrangements of a face on 3 cuts of the crystal, with the inside held, and then 86 whole films. It also relaxed 10 starts made from the forms that like films take at another thickness or strain, in a smaller cell or in a like compound. With steps from PET-MAD, r²SCAN+rVV10 relaxed 5 structures, and this is the lowest that keeps the phase. The others ended +0.04, +0.10, -0.84 and -2.01 eV from it. No larger cell was searched, and no other phase unless this film or a like one fell into it. Every atom was free, with no symmetry. The other functionals' values are single points on that structure and on its crystal's. By our own marks, a film keeps its phase if at most a twentieth of its middle layers' bonds break, as few are new, and as vectors they lie within 0.35 Å of the crystal's on average. A bond that moves by over 1.2 Å counts as broken.", "known_errors": ["r²SCAN+rVV10's bare surface energies, as means over Wulff shapes, against 17 measured on oxides, nearly all by calorimetry on powders: 28% off on average (our mark is 25%), and 7 are too large in size; the changes between them are 79% off (mark 50%), and 37 of 49 go the right way. This missed our marks. The measurements disagree too: monoclinic ZrO2 has 3.45 J/m² by its heat of solution (Radha et al., 2009), and 1.93 by that of adsorbing water (Drazin and Castro, 2015).", "r²SCAN+rVV10's shifts of the outer atoms, against 18 from diffraction on TiO2, Al2O3, MgO and ZnO: 64% off on average (our mark is 40%), and 12 are too large in size; 16 of 18 have the right sign. This missed our marks.", "The crystals' ionisation energies in HSE06, one-shot or self-consistent, against 9 from photoemission on oxides and GaN: 7% off on average (our mark is 10%), and 3 are too large in size; the changes between them are 71% off (mark 50%), and 24 of 27 go the right way. This missed our marks.", "A search with twice the effort, from another seed, found a lower form, by over 0.02 J/m², in 0 of 40 bare films that keep their phase. The largest gain was 0.00 J/m², or 0% of their mean surface energy.", "The records give the forms so found, but a film with no such start may have missed as much.", "In PBEsol, Quantum ESPRESSO's energies for each area differ from VASP's by 1.1% on average, in 82 of our bare films.", "On average over the 11 of our bare Ga2O3 films that had both, one-shot HSE06 differs from self-consistent HSE06 by 0.3% in the energy for each area, +0.09 eV (+1.2%) in the ionisation energy and +0.02 eV (+0.5%) in the gap."], "doubts": ["Some of these results are doubtful; see the notes after them."], "thickness_at_the_crystal's_density_nm": 0.86, "r²SCAN+rVV10_phase": "Of the 96 bonds that its middle has as cut, it has broken 0, and it has made 0 new. As vectors they lie 0.20 Å from the crystal's. The coordination there is 5.3. So it keeps its phase. It is only metastable, as another film that was found lies 2.01 eV a cell (84 meV per cation) lower in r²SCAN+rVV10, at the same lattice. Of the 88 bonds that that one's middle has as cut, it has broken 40, and it has made 12 new. As vectors they lie 1.11 Å from the crystal's. The coordination there is 5.3. So it has left its phase, as it was cut. Of the compound's crystals that we calculated, each turned and strained to fit, the nearest to its middle is α (corundum, R-3c), with the atoms a root-mean-square 0.71 Å off. That is no close fit.", "energies": {"about": "The film's energy over that of its crystal, for the area of its two faces, so it's their mean.", "surface_energy_J_per_m2": {"r²SCAN+rVV10": 1.999, "r²SCAN": 1.741, "PBEsol": 1.569, "LDA": 1.833, "one-shot HSE06": 1.542, "spread_as_percent_of_the_main_value": 23}, "the_compound's_usual_phase": "β (C2/m)", "the_film's_energy_over_that_phase's_crystal_meV_per_cation": {"r²SCAN+rVV10": 695.8, "r²SCAN": 635.7, "PBEsol": 571.9, "LDA": 633.1, "one-shot HSE06": 610.4}, "its_own_crystal's_part_of_that_meV_per_cation": {"r²SCAN+rVV10": -1.3, "r²SCAN": 28.6, "PBEsol": 24.7, "LDA": -6.1, "one-shot HSE06": 72.4}}, "r²SCAN+rVV10_stress": {"about": "The film's stress beyond its crystal's, as the mean of its two faces. It's positive where a face would shrink, and x is along the cell's first axis.", "surface_stress_N_per_m": {"xx": 0.74, "yy": -0.94, "xy": 0.0}}, "levels_eV": {"the_top's_vacuum_over_the_bottom's": {"r²SCAN+rVV10": 0.0, "r²SCAN": 0.0, "PBEsol": 0.0, "LDA": 0.0}, "about_the_edges": "Against the vacuum beside each face. The film's own edges are its last filled and first empty levels, wherever in the film they lie. The crystal's edges are those of the bulk, placed by the mean potential at the middle layers' cations, so they leave out surface states and confinement.", "the_film's_own_edges": {"r²SCAN+rVV10": {"top": {"ionisation_energy": 7.31, "electron_affinity": 4.66}, "bottom": {"ionisation_energy": 7.31, "electron_affinity": 4.66}, "gap": 2.65}, "one-shot HSE06": {"top": {"ionisation_energy": 8.17, "electron_affinity": 4.36}, "bottom": {"ionisation_energy": 8.17, "electron_affinity": 4.36}, "gap": 3.81}}, "the_crystal's_edges": {"r²SCAN+rVV10": {"top": {"ionisation_energy": 7.94, "electron_affinity": 4.45}, "bottom": {"ionisation_energy": 7.94, "electron_affinity": 4.45}, "gap": 3.49}, "one-shot HSE06": {"top": {"ionisation_energy": 8.72, "electron_affinity": 4.15}, "bottom": {"ionisation_energy": 8.72, "electron_affinity": 4.15}, "gap": 4.57}}}, "r²SCAN+rVV10_structure": {"about": "Coordinations are Hoppe's effective ones, with their weighted bond lengths. An anion's charge is Bader's, with its hydrogens'. A face's anions are those down to 1.2 Å under its outer layer of cations.", "space_group_within_0.05_A": "P2_1/c", "its_cut_leaves_two_like_faces": true, "the_crystal": {"coordination": 5.7, "bond_A": 1.984, "bader_charge_e": 1.97, "anions": ["6 O on 4 cations at 2.00 Å, -1.32 e"]}, "layers_of_cations_from_the_top": {"coordination": [3.8, 5.4, 5.3, 5.3, 5.4, 3.8], "bond_A": [1.86, 1.991, 1.968, 1.968, 1.991, 1.86], "bader_charge_e": [1.85, 1.96, 1.96, 1.96, 1.96, 1.85]}, "spacings_between_them_A": [0.977, 1.746, 1.232, 1.746, 0.978], "their_changes_from_the_crystal's_percent": [-32.2, 21.2, -14.5, 21.2, -32.1], "each_face's_anions_and_any_foreign_ones_inside": {"top": ["2 O on 2 cations at 1.82 Å, -1.23 e", "4 O on 3 cations at 1.95 Å, -1.23 e", "2 O on 4 cations at 1.97 Å, -1.33 e"], "bottom": ["2 O on 2 cations at 1.82 Å, -1.23 e", "4 O on 3 cations at 1.95 Å, -1.23 e", "2 O on 4 cations at 1.97 Å, -1.33 e"]}, "cell_A": [[4.991, 0.0, 0.0], [0.0, 13.437, 0.0], [0.0, 0.0, 21.8]], "fractional_positions": {"O": "0.2900 0.9220 0.6784; 0.7111 0.4222 0.6783; 0.2156 0.2424 0.6729; 0.7856 0.7422 0.6729; 0.6277 0.0961 0.6622; 0.3735 0.5960 0.6621; 0.1843 0.7528 0.6001; 0.8169 0.2529 0.6001; 0.1804 0.0828 0.5966; 0.8210 0.5828 0.5964; 0.8075 0.9206 0.5950; 0.1935 0.4206 0.5948; 0.6323 0.0843 0.5394; 0.3692 0.5842 0.5393; 0.2763 0.9171 0.5367; 0.7249 0.4171 0.5365; 0.6684 0.7519 0.5294; 0.3329 0.2518 0.5294; 0.8332 0.9143 0.4707; 0.1682 0.4143 0.4705; 0.2254 0.7491 0.4634; 0.7761 0.2491 0.4633; 0.1324 0.0818 0.4607; 0.8691 0.5819 0.4606; 0.6942 0.7456 0.4051; 0.3072 0.2456 0.4050; 0.6805 0.0834 0.4036; 0.3210 0.5834 0.4034; 0.3172 0.9133 0.3999; 0.6842 0.4133 0.3997; 0.1280 0.0702 0.3379; 0.8734 0.5702 0.3377; 0.7160 0.9240 0.3271; 0.2853 0.4239 0.3270; 0.2119 0.7440 0.3216; 0.7892 0.2438 0.3216", "Ga": "0.0062 0.8531 0.6540; 0.9949 0.3532 0.6539; 0.9617 0.1444 0.6524; 0.0395 0.6442 0.6523; 0.4703 0.9809 0.6132; 0.5309 0.4809 0.6130; 0.4668 0.1904 0.6036; 0.5345 0.6903 0.6036; 0.9718 0.0205 0.5306; 0.0297 0.5205 0.5305; 0.0147 0.8062 0.5260; 0.9867 0.3062 0.5259; 0.4868 0.8601 0.4741; 0.5144 0.3600 0.4739; 0.4717 0.1457 0.4695; 0.5298 0.6457 0.4694; 0.9672 0.9759 0.3965; 0.0342 0.4759 0.3964; 0.9700 0.1854 0.3868; 0.0313 0.6853 0.3868; 0.4620 0.0220 0.3476; 0.5394 0.5219 0.3475; 0.4954 0.8130 0.3460; 0.5057 0.3130 0.3459"}}, "notes_on_the_results": {"doubts": ["Any faces with which it leaves its phase are passed over, so its faces needn't be those that it has at other thicknesses.", "No barrier towards the lower film was calculated, so this one may only rest on a shoulder on the way there."]}, "run_times": ["a crystal's r²SCAN+rVV10 relaxation in VASP, with steps from PET-MAD, 2 runs (10 atoms): 616 to 629 s each on 16 vCPUs (AMD EPYC).", "a search of the faces with the learned potential PET-MAD, 4 runs (60 atoms): 257 to 496 s each on 16 vCPUs (Intel Xeon).", "a film's r²SCAN+rVV10 relaxation in VASP, with steps from PET-MAD, 2 runs (60 atoms): 1,037 to 1,111 s each on 16 vCPUs (AMD EPYC).", "a film's r²SCAN+rVV10 relaxation in VASP, with steps from PET-MAD, 3 runs (60 atoms): 1,226 to 1,604 s each on 32 vCPUs (AMD EPYC, Intel Xeon).", "relaxations with the learned potential PET-MAD, 3 runs (60 atoms): 44 to 97 s each on 8 vCPUs (AMD EPYC).", "a film's single points in VASP, in r²SCAN+rVV10, r²SCAN, PBEsol and the LDA, with Bader's charges by critic2 (60 atoms): 1,625 s on 16 vCPUs (Intel Xeon).", "a film's one-shot HSE06 single point in VASP, after one in r²SCAN+rVV10 (60 atoms): 2,523 s on 32 vCPUs (AMD EPYC).", "a crystal's single points in VASP, in r²SCAN+rVV10, r²SCAN, PBEsol and the LDA, with Bader's charges by critic2 (10 atoms): 766 s on 8 vCPUs (Intel Xeon).", "a crystal's one-shot HSE06 single point in VASP, after one in r²SCAN+rVV10, 3 runs (10 atoms): 357 to 2,073 s each on 16 vCPUs (AMD EPYC, Intel Xeon).", "a crystal's single points in VASP, in r²SCAN+rVV10, r²SCAN, PBEsol and the LDA, with Bader's charges by critic2, 2 runs (10 atoms): 281 to 400 s each on 16 vCPUs (AMD EPYC, Intel Xeon)."]}